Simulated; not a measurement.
{"film": "amorphous In–Ga–Zn oxide (In:Ga:Zn = 3:1:2)", "defect": "one added H", "series": "Added H atoms in amorphous In–Ga–Zn oxide (In:Ga:Zn = 3:1:2), from site to site", "method": "Plane-wave PAW DFT in our DFT code, at the one k-point (¼, ¼, ¼) and at the film's own fixed lattice. r²SCAN found the structures, with the middle of a smooth cutoff at 330 eV in the searches and then at 540 eV. HSE06, DD-PBE0 and HISS are single points at those structures, at 510 eV. DD-PBE0 has 1/ε∞ = 0.26 of exact exchange, by the film's calculated ε∞, and HISS is a double range-separated hybrid. An even number of electrons was relaxed without spin, and then tested for a lower magnetic state in r²SCAN, but in the hybrids only at saddles with a narrow gap. \"HSE06, relaxed\" is no single point, but has each structure converged again in HSE06. At each charge DFT relaxed starting structures about the site, and for a full shell that stayed there a learned potential proposed more. The lowest form at the site was taken, which needn't be the lowest in the cell. Where hops were searched, it then settled, step by step, into any lower minimum that it reaches with its electrons kept, either over less than 0.2 eV or, if that minimum is no hop away, by a way no higher than its lowest hop. Values are for the settled form unless they say otherwise. H was searched throughout one sphere, of radius 3.5 Å about an O, so its forms lie at different places. At +1 it's a hydroxyl. At −1 it was searched as H⁻ on metal, and separately as a hydroxyl beside two electrons that metals trap within 4.2 Å of the H, and a level takes the lower of those in each method unless it says otherwise. That second search mostly began by drawing two metals together as the O between them made way. It had no learned potential, hops or settling, so how fast its form arises is unknown, and charge 0 wasn't started from it. A formation energy has the Fermi level at the conduction edge, counts O from ½O₂ and H from ½H₂ at rest, and has Kumagai and Oba's correction for a charge's images. A level (q/q′) is the Fermi level at which those charges tie. Levels are counted from the same method's conduction edge in the perfect cell, with its atoms at rest, so a negative one is in the gap and a positive one in the band. That edge is at Γ, from a 2×2×2 mesh. Electrons that spread over more than a quarter of the atoms are the band's, and give no value. Atoms' shares and charges, lengths and harmonic wavenumbers are r²SCAN's. A free energy adds the ideal gas and three modes for each atom that comes or goes, and no other change in the film's vibrations or edges. To see whether the glass itself had relaxed, each full shell's form was undone, with any missing O put back in the best of up to 25 holes. A form one hop away wasn't, and may include such a gain. It's the end of one of the lowest few hops, and others may end lower. In, Ga and Zn count as bonded to O within 2.65, 2.35 and 2.5 Å, and to H within 2.45, 2.2 and 2.25. A bond to O is broken or made if it passes that by 0.15 Å on both sides. Coordinates are in Å from the O, the vacant site, the H or the middle of two H.", "film's_making": "The film is modelled by 7 cubic, periodic and stoichiometric cells of 168 atoms, with no surface and no hydrogen of their own. A learned potential cooled each from a melt, at 10 K/ps from 1,900 to 700 K, at no pressure. 1 more of this film's cells was dropped for beginning to crystallise. r²SCAN relaxed the cells to zero pressure, though a cube keeps a shear stress of about 1 GPa, and aged them: it put a vacancy (neutral, and +2) or a proton at each O, or a hydride beside each metal atom, relaxed, undid that and relaxed again, and kept any form that was over 0.04 eV lower with no O–O or metal–metal bond. A wider search can still find lower ones. A sputtered or ALD film isn't made so, and its structure may differ.", "known_errors": "At 34 sites r²SCAN's search was repeated with twice the effort and another seed. Of their 60 forms, 49 kept their energy within 0.05 eV. Seven came out lower, by up to 0.4 eV (about 30% of r²SCAN's gap), and four higher, by up to 0.75. Forms in five compositions were relaxed again in cells eight times as large, in r²SCAN at the lower cutoff and with no new search. Some bare vacancies then gave their electrons to the band, and fell by 0.4 to 1.5 eV (30% of r²SCAN's gap or more), so the small cell can hold forms that a film wouldn't. They were all three neutral ones whose filled level lay within 0.3 eV of the conduction edge, three of 13 from there to 0.7, and seven of nine at +1 within 0.6, but none of 13 deeper forms. With electrons kept at the defect, 39 levels moved by 0.05 eV (root mean square; 4% of that gap), and 81 formation energies by 0.06, but 20 others, in which more than five atoms move over 0.5 Å, by 0.18 (15%). At the same structures, 16 r²SCAN levels differed in VASP by 0.04 eV, and 40 formation energies by 0.07 (root mean squares; 3 and 5% of the gap). From each method's conduction edge, 29 levels lay on average 0.57 eV higher in r²SCAN than in the RPA with G₀W₀'s edge, and 0.40 higher in HSE06 (19 and 14% of G₀W₀'s gap). DD-PBE0's and HISS's differed from the RPA's by 2 and 5% of it (root mean squares), though their gaps are 17% wider. Those tests were made before the hydroxyl was searched at −1. With about twice the starts its energy stayed within 0.05 eV at 17 of 24 sites, fell at six, by up to 0.3 eV (about 25% of r²SCAN's gap), and rose at one, by 0.4. A site then also starts from the whole cell's other minima, which lowered about one in eight, by a median of 0.3 eV and up to 1.2. Others may be missed by as much. In cells eight times as large, 20 forms with two electrons trapped beside one H were relaxed again too. Five of the nine whose filled level lay over r²SCAN's conduction edge or within 0.3 eV of it gave them to the band, but none of 11 deeper ones. With their electrons kept, their levels moved by 0.05 eV (root mean square; 3% of r²SCAN's gap). With the hydroxyl, 13 r²SCAN levels differed in VASP by 0.02 eV (2% of the gap), and 11 lay on average 0.57 eV over the RPA's, HSE06's 0.36 over, DD-PBE0's 0.04 under and HISS's 0.06 over (19, 12, 1 and 2% of G₀W₀'s gap). The correction for images puts its whole charge at the H, which by a model of two point charges lowers its level by about 0.02 eV.", "lab_check": "We found no measured thermodynamic level or formation energy of this defect in an amorphous film, so those and their trends with composition are unchecked. r²SCAN and HSE06 make H a shallow donor in crystalline ZnO, In₂O₃ and β-Ga₂O₃, as H or muonium is observed to be, while DD-PBE0 and HISS put its (+1/−1) level 0.3 eV under β-Ga₂O₃'s conduction edge. In dense amorphous InGaZnO₄ each method makes the lowest H⁺ stabler than the lowest H⁻ up to the conduction edge, in all eight cells, and in HSE06 no neutral atom was stable at any of 58 sites, as measured carriers and muons imply. A hydroxyl beside two trapped electrons, which was searched after that check, is stabler than the cell's lowest H⁺ at the edge in one of them in DD-PBE0 and HISS, and in none in r²SCAN or HSE06. With no bar set, H⁻'s filled level there (at the 50 or so sites where it stood out from the valence band) was on average 27% shallower in HSE06 than a measured state that grows with H but may be OH's, and 3 to 6% deeper in HISS and DD-PBE0. Five of hydrogen's harmonic wavenumbers in crystalline ZnO and In₂O₃ were 5.3% from measured ones in r²SCAN (root mean square, with the stretches' anharmonicity taken out), which just misses our bar of 5%. HSE06's gap of amorphous InGaZnO₄ is 21% under measured ones, and DD-PBE0's and HISS's are 8 to 9% over.", "cell": {"atoms": "In36 Ga12 Zn24 O96", "side_Å": 13.01, "film's_density_g/cm³": 6.19}, "site": "cell 5, site 79, an O that was chosen at random, apart from its cell's others", "cell's_gap_eV": {"r²SCAN": 1.22, "HSE06": 2.31, "DD-PBE0": 3.1, "HISS": 3.22, "HSE06, relaxed": 2.38}, "calculated_static_permittivity_in_the_correction": 13.9, "charges": [{"charge": "+1", "starting_structures": "52, of which 8 went to another place or bonding", "hydrogen_is": "a hydroxyl", "hydrogen": [{"nearest_O_Å": 0.973, "next_O_Å": 2.39, "between_those_O_Å": 3.13, "nearest_O's_metals": "Zn at 1.99 Å (4 O), In at 2.16 Å (6 O), Ga at 2.30 Å (5 O)", "Bader_charge_e": 0.61}], "from_the_chosen_site_Å": 3.17, "film's_change": {"furthest_move": "O by 0.73 Å", "move_over_0.5_Å": "2 O and 1 Zn", "bonds_broken": "1 In–O and 1 Zn–O", "bonds_made": "2 Zn–O"}, "atoms_within_3.5_Å_xyz": "H 0.00 0.00 0.00; O 0.64 -0.69 -0.25; O -0.39 1.16 2.05; O -1.90 1.39 -0.48; Zn 1.60 -1.50 1.29; O 2.05 1.72 -0.15; In 0.15 -1.78 -2.05; Ga 2.62 0.16 -1.06; Ga -1.87 1.90 1.31; In 1.53 1.90 1.87; O -1.36 -0.55 -2.82; O 1.99 -0.10 2.52; O -1.61 -1.56 2.34; Zn -2.15 -2.42 0.70; Zn -0.08 -0.27 3.41; In -3.03 0.12 -1.64; O 2.16 -0.81 -2.57; O -1.19 -3.16 -0.86", "H's_wavenumbers_cm⁻¹": [3624, 865, 718], "formation_energy_eV": {"r²SCAN": -1.28, "HSE06": -0.98, "DD-PBE0": -0.64, "HISS": -0.54}, "of_which_the_images'_correction_in_r²SCAN_eV": 0.1}, {"charge": "0", "searched_without": "any start from the hydroxyl beside trapped electrons, which with one electron may be a form too, and the lowest", "starting_structures": "2, of which 1 gave electrons to the conduction band", "hydrogen_is": "H on metal", "hydrogen": [{"nearest_O_Å": 2.037, "its_metals": "Zn at 1.72 Å (4 O), Zn at 1.89 Å (5 O)", "Bader_charge_e": -0.13}], "from_the_chosen_site_Å": 1.88, "film's_change": {"furthest_move": "O by 0.87 Å", "move_over_0.5_Å": "4 O and 1 Ga", "bonds_broken": "2 In–O, 1 Ga–O and 1 Zn–O", "bonds_made": "2 In–O and 2 Ga–O"}, "formation_energy_eV": {"r²SCAN": 2.02, "HSE06": 2.41, "DD-PBE0": 2.43, "HISS": 2.69}}, {"charge": "−1", "searched_as": "H⁻ on metal", "starting_structures": "45, of which 7 went to another place or bonding and 16 gave electrons to the conduction band", "hydrogen_is": "H on metal", "hydrogen": [{"nearest_O_Å": 2.54, "its_metals": "Zn at 1.63 Å (3 O), In at 2.10 Å (5 O)", "Bader_charge_e": -0.44}], "from_the_chosen_site_Å": 2.44, "film's_change": {"furthest_move": "O by 1.08 Å", "move_over_0.5_Å": "6 O and 1 Ga", "bonds_broken": "2 In–O, 1 Ga–O and 2 Zn–O", "bonds_made": "3 In–O and 2 Ga–O"}, "atoms_within_3.5_Å_xyz": "H 0.00 0.00 0.00; Zn 1.28 0.97 -0.26; In -0.17 -1.99 -0.65; O -2.16 0.73 1.13; Zn -0.54 1.79 1.74; O 1.51 -1.98 0.64; Zn -2.60 -0.29 -0.50; O -1.54 -0.89 -2.07; O 0.57 1.96 -1.81; O -2.05 -1.99 0.47; O -0.03 0.14 2.96; O 1.54 2.19 1.31; O 1.15 -1.38 -2.39; Zn -1.83 -0.77 2.41; In -0.19 0.57 -3.11; O 3.02 0.43 -0.93; In 1.24 -1.59 2.63", "H's_wavenumbers_cm⁻¹": [1528, 831, 660], "highest_filled_Kohn–Sham_level_with_over_8%_on_H,_where_near_or_over_the_valence_edge_eV": {"r²SCAN": -0.95, "HSE06": -1.84, "DD-PBE0": -2.61, "HISS": -2.62, "HSE06, relaxed": -1.88}, "formation_energy_eV": {"r²SCAN": 1.44, "HSE06": 1.42, "DD-PBE0": 1.09, "HISS": 1.21, "HSE06, relaxed": 1.38}, "of_which_the_images'_correction_in_r²SCAN_eV": 0.11}, {"charge": "−1", "searched_as": "a hydroxyl beside two trapped electrons", "starting_structures": "96, of which 54 gave electrons to the conduction band, 5 went to another place or bonding and 11 trapped their charge elsewhere in the film", "hydrogen_is": "a hydroxyl", "hydrogen": [{"nearest_O_Å": 0.98, "next_O_Å": 2.0, "between_those_O_Å": 2.89, "nearest_O's_metals": "Zn at 1.94 Å (4 O), In at 2.23 Å (6 O), Ga at 2.33 Å (5 O)", "Bader_charge_e": 0.62}], "trapped_electrons": {"of_the_highest_filled_level": "In with 4 O has 26% (and gains 0.76 e)"}, "from_the_chosen_site_Å": 2.93, "film's_change": {"furthest_move": "O by 1.72 Å", "move_over_0.5_Å": "4 O, 1 Ga and 1 Zn", "bonds_broken": "2 In–O and 1 Zn–O", "bonds_made": "2 In–O, 2 Ga–O and 2 Zn–O"}, "atoms_within_3.5_Å_xyz": "H 0.00 0.00 0.00; O 0.57 -0.66 -0.44; O -0.42 1.12 1.61; Zn 1.46 -1.78 0.88; O -2.07 1.52 -0.77; O 2.00 1.85 -0.45; Ga 2.54 0.26 -1.29; In 0.06 -1.65 -2.37; Ga -1.91 2.00 1.02; In 1.56 1.97 1.68; Zn -0.24 -0.16 3.10; O -1.68 -1.57 2.22; Zn -2.21 -2.44 0.49; O -1.38 -0.34 -3.07; O 1.36 -1.48 2.76; O 3.20 -1.35 -0.26", "H's_wavenumbers_cm⁻¹": [3466, 890, 829], "trapped_electrons'_Kohn–Sham_level_eV": {"r²SCAN": 0.15, "HSE06": -0.2, "DD-PBE0": -0.85, "HISS": -0.44, "HSE06, relaxed": -0.42}, "formation_energy_eV": {"r²SCAN": 0.76, "HSE06": 0.74, "DD-PBE0": 0.44, "HISS": 0.83, "HSE06, relaxed": 0.68}, "relaxed_at_+1,_in_r²SCAN_at_the_lower_cutoff": {"over_the_form_given_at_+1_eV": 1.31, "film's_furthest_atom_from_its_first_place_Å": 1.54}}], "level_(+1/−1)_from_the_conduction_edge_eV": {"r²SCAN": 1.02, "HSE06": 0.86, "DD-PBE0": 0.54, "HISS": 0.69}, "that_level_with_each_form_at_−1_eV": {"searched as H⁻ on metal": {"r²SCAN": 1.36, "HSE06": 1.2, "DD-PBE0": 0.86, "HISS": 0.88}, "searched as a hydroxyl beside two trapped electrons": {"r²SCAN": 1.02, "HSE06": 0.86, "DD-PBE0": 0.54, "HISS": 0.69}}, "stable_charge_at_the_conduction_edge,_before_any_hop": {"r²SCAN": "+1", "HSE06": "+1", "DD-PBE0": "+1", "HISS": "+1"}, "those_methods_agree_on_it": true, "notes": ["At charge +1, relaxing in HSE06 led to another structure, with a move of 0.6 Å, so that has no value.", "At charge 0, in relaxed HSE06, the electrons lie in the conduction band, so there is no value.", "At charge 0, the program warns of gap_may_close in relaxed HSE06.", "At charge 0, relaxing in HSE06 led to another structure, with a move of 1.4 Å, so that has no value.", "In the second form at −1, in r²SCAN and HSE06, the highest filled level lies over the conduction edge or within 0.3 eV of it, so in a larger cell the band may take its electrons."], "note_on_the_runs": "A run of rough relaxations has up to four, with the time of all and the steps of the longest.", "run_times": ["rough r²SCAN relaxations of a search, in our DFT code, 32 runs (168 to 169 atoms): 61 to 689 s each on 8 vCPUs (AMD EPYC, Intel Xeon).", "relaxations with a learned potential, and not DFT, 2 runs (169 atoms): 6 to 7 s each on one shared H100.", "r²SCAN relaxation and single point, in our DFT code, 8 runs (168 to 169 atoms): 182 to 319 s each on 8 vCPUs (AMD EPYC).", "single points in HSE06, DD-PBE0, HISS, with the search for lower states, in our DFT code, 4 runs (168 to 169 atoms): 45 to 73 s each on one H200.", "HSE06 relaxation and single point, in our DFT code, 4 runs (168 to 169 atoms): 24 to 87 s each on one H200.", "r²SCAN force constants by finite differences, in our DFT code, 3 runs (169 atoms): 257 to 1,760 s each on 8 vCPUs (AMD EPYC, Intel Xeon).", "the molecule H₂ in each method, in our DFT code (2 atoms): 46 s on one H200.", "rough r²SCAN relaxations of a search, in our DFT code, 26 runs (168 to 169 atoms): 147 to 2,581 s each on 4 vCPUs (AMD EPYC, Intel Xeon).", "single points in HSE06, DD-PBE0, HISS, with the search for lower states, in our DFT code (169 atoms): 71 s on one H100.", "HSE06 relaxation and single point, in our DFT code (169 atoms): 28 s on one H100.", "single points in r²SCAN, HSE06, DD-PBE0, HISS, with the search for lower states, in our DFT code (168 atoms): 123 s on one H200.", "single points in HSE06, with the search for lower states, in our DFT code (168 atoms): 37 s on one H200."]}